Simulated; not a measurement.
{"formula": "RaFe2(PO4)2", "space_group": "P-1", "property": "refractive index and optical absorption", "method": {"name": "r²SCAN+U by independent particles, moved to HSE06's gap, without excitons, local fields, phonons or spin–orbit coupling", "program": "dft", "known_error": "We have no test on magnets, and in our tests on 54 other crystals with direct gaps over 1.2 eV, it missed the refractive index measured below the gap by 3% on average."}, "notes": ["In a magnet one shift for all transitions is crude, and those within an ion's own shell, which colour many such crystals, are missing.", "The onsets share the error of HSE06's gap. In our tests on 44 magnetic insulators of 3d metals, HSE06 missed the measured gap, mostly an edge of absorption, by 0.7 eV on average, and was usually too wide.", "The remaining notes are on the crystal's structure and ground state.", "The crystal's structure is within 0.1 Å of space group R-3.", "Nearly all the compounds of Ra from which the hull is built are copies of like elements' compounds, so a missing competing phase is likelier than usual.", "In our tests on oxides, the gap in r²SCAN with a U missed measured ones by 0.5 eV on average, and was about as often too wide as too narrow.", "r²SCAN+U can choose the wrong magnetic order, or give one to a crystal that really has none."], "values": {"refractive_index_at_long_wavelengths": 1.76, "electronic_permittivity": 3.11, "refractive_index_at_589_nm": 1.79, "refractive_index_at_589_nm_by_polarisation": {"nearly perpendicular to the ab plane": 1.77, "at 37° from a": 1.79, "at 8° from b": 1.8}, "birefringence_at_long_wavelengths": 0.025, "birefringence_at_589_nm": 0.031, "abbe_number": 42, "onset_of_direct_absorption_at_1_per_μm_eV": 3.38, "onset_above_band_gap_eV": 0.04, "onset_of_direct_absorption_at_10_per_μm_eV": 6.0, "direct_absorption_at_589_nm_per_μm": 0, "efficiency_of_an_ideal_solar_cell_0.5_μm_thick_by_direct_absorption_percent": 1.4}, "structure": {"cell": {"a": 4.891, "b": 4.925, "c": 8.508, "alpha": 89.74, "beta": 106.78, "gamma": 120.04}, "sites": [["Ra", "1a", 0, 0, 0], ["Fe", "2i", 0.3366, 0.1679, 0.5089], ["P", "2i", 0.1463, 0.5746, 0.7201], ["O", "2i", 0.0925, 0.8482, 0.6567], ["O", "2i", 0.191, 0.7493, 0.3432], ["O", "2i", 0.2728, 0.6373, 0.909], ["O", "2i", 0.4098, 0.567, 0.6559]], "relaxed_in": "r²SCAN+U (U = 2.5 eV on Fe)", "starting_structure": "a guess, made by putting other elements into another crystal's structure, with its cell estimated from like compounds, by learned potentials and a fit to DFT's volumes"}, "ground_state": {"method": "r²SCAN+U", "program": "dft", "energy_above_hull_meV_per_atom": 0, "magnetic_order": "antiferromagnetic"}, "notes_on_the_results": {"notes": ["Every transition is moved up by 0.63 eV, which makes the least direct gap 3.35 eV, as in HSE06. That is also its band gap, to within 0.02 eV.", "The transition across r²SCAN+U's least direct gap is forbidden or nearly so: its Kane energy 2|p|²/m is under 0.01 eV. No transition at that point up to 3.0 eV higher has a mean Kane energy of 1 eV.", "Some polarisation reaches 1 per μm at 3.37 eV, and each has done so by 4.98 eV. But they don't all reach it at once until 5.26 eV.", "Up to 10 eV, the mean ε₂, smoothed by 0.1 eV, has peaks of 0.24 at 4.3 eV, 0.28 at 5.0 eV and 1.1 at 7.2 eV."]}, "run_times": {"this_property": ["HSE06 single point (26 atoms, 16 k-points, spin-polarised): 70 s on 16 vCPUs (Intel Xeon).", "r²SCAN+U single point with independent-particle optics, 2 runs (26 atoms, 128 k-points, spin-polarised): 3.6 min (1 k-point for the optics, 70 empty bands) and 53 min (104 empty bands, k·p interpolation between the k-points) on 16 vCPUs (Intel Xeon).", "Together these used 15 vCPU-hours."]}}